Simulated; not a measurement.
{"film": "PtSi", "face": "PtSi(011)", "precursor": "Pt(CH2CHCH2)2", "co_reactants": ["Si2H6"], "about": "A calculated cycle of thermal atomic layer deposition (ALD), in growth on one face of the film itself, so it says nothing of nucleation on another material. Its values are calculated, and use a measurement only where they say so. The precursor and the process may never have been tried, and volatility wasn't calculated. * marks an adsorbed species, (g) a gas and (s) a solid. Formulas show which atoms are joined, and no multiple bonds.", "caveat": "In rev-vdW-DF2's tests of this slab with Cl, CO and an adatom, a finer k-mesh than the energies' moved an energy of adsorption by up to 0.02 eV (1.4%), and more held layers by 0.11 eV (9.7%), where the percentages are of those energies' mean size.", "series": ["Thermal ALD on PtSi(011) with Si2H6, in which the metal's precursor changes", "Thermal ALD on PtSi(011) from Pt(CH2CHCH2)2, in which the co-reactant changes", "Thermal ALD from Pt(CH2CHCH2)2 and Si2H6, in which the film or its face changes"], "conditions": "Pt(CH2CHCH2)2 at 10 Pa for 2 s, then Si2H6 at 100 Pa for 10 s, each followed by 5 s in vacuum.", "method": {"slab": "The slab was cut from the crystal at rev-vdW-DF2's lattice (a = 5.657, b = 3.626, c = 5.967 Å), and is 8.2 Å thick, with its lowest 50% of atoms held and Si outermost. In rev-vdW-DF2 it had the lowest surface energy of 37 endings of 9 low-index faces that aren't polar, each in its smallest cell, at chemical potentials midway between those of the film's equilibria with its two neighbouring solids.", "dft": "Plane-wave PAW DFT in our DFT code. Each adsorbed fragment and each step was calculated alone on a slab about 11 to 14 Å wide. Learned potentials proposed poses and paths, and rev-vdW-DF2 gave the structures and the adsorbates' harmonic vibrations. r²SCAN+rVV10, optB88-vdW and RPBE are single points on those. optB88-vdW is close kin to rev-vdW-DF2, so their agreement shows little. RPBE has no dispersion, and can leave a molecule unbound on those structures, which acts as a false barrier to its landing, so its kinetics means little for bulky precursors.", "network": "The steps were listed by rule: the loss of each ligand, the scissions of small fragments, chosen transfers of H and of ligands, and the ways to volatile products. A step outside that list may be faster. A metal complex or silane that any of our cycles doses is taken only in the pose in which it lands, even where a step makes it on the face. Some have a form that is lower by 0.2 to about 2 eV, so such a step can be far too slow. A larger ligand breaks down only by the one or two routes that a rough search with the learned potential PET-MAD found easiest, and takes H in one order. That choice matters: for one Ru precursor, adding other cycles' carbon fragments cut the growth 7 to 600 times, and the precursor's own deposition thousands of times.", "rates": "Harmonic transition-state theory, on the adsorbates' own modes less a saddle's lowest, with those under 50 cm⁻¹ raised to that, and ideal gases with their full entropy. There's no tunnelling, and equivalent paths count once. Diffusion and a molecule's landing in its adsorbed state are assumed to have no barrier. An atom joins or leaves a solid, with no barrier, as a bare adatom. On a flat face a lone one usually lies well above the solid, so the last ligand may leave more easily at a real step or island. A metal atom can also do so with one of the face's O, as at a kink, and in a further run with one halogen. Either can give etching, which may or may not be real. Where DFT's layers of a compound film's own elements, or of Al or Zn, gather into islands, atoms also pass straight between those and the solids, which can speed etching as well as growth, though a step's values are a lone adatom's. Other atoms first have to leave theirs.", "simulation": "Our own mean-field rate equations, with 15 sites a nm² and nothing fitted to measurements, ran from the clean face for up to 100 cycles. Residues can go on building up for thousands, so even a growth that isn't marked as still changing may later fall, or stop. By-products never return, one with a metal, Si or B but no C or H leaves no faster than its vapour pressure in that functional allows (where it isn't also a reactant, and the calculated solids and 100 Pa of O2 can make it up; RPBE's is often many powers of ten above the others', and can give false etching), and the face keeps its structure. In a cycle, residues stay on top and block the face, and a solid that their chemical potentials favour is only noted. The precursor was also run by itself, on the steps that all its cycles on this face share, and once more with its metal's carbides, nitrides, oxides and phosphides free to grow and one atomic layer of the film within reach. Any carbon of its own can also become graphite, with no barrier, in a third such run, and in no other. In those three its own O, and its N except on a nitride, are crowded as its other fragments are. No other solid has a surface of its own, so the model can miss the growth of an oxide that ends a real window. The cycles ended sooner only where they repeated exactly, or were very slow to integrate. Any others are marked as still changing if their deposit varied by over 5% plus 0.005 atoms a nm² in the last 30, unless they swing. A swing's mean can depend on the time steps. The metal and each calculated compound of the film's two elements can grow, with no barrier to nucleation or to mixing, though a bare metal atom reaches a compound only through its pure solid, and one atomic layer of the earlier film can react in each cycle, or in the whole of a reactant's run by itself. Many windows rest on that depth. Pt2Si3 is left out, as it's unstable to PtSi and Si at 300 °C in all four functionals. Si or B that nothing takes up stays adsorbed, so its dose limits itself by assumption. Bare foreign adatoms that are under 1e-20 a site name no solid, unless the face also holds islands of them, or bare carbon chains.", "crowding": "A fragment's binding weakens as in DFT's layers of it, or of one with the same two or more atoms other than H, and steeply beyond the densest, which a small cell can make too sharp for a large ligand. Any other, and NH3, is raised by the layer's spreading pressure times its van der Waals footprint, and if it's volatile by at most its binding. Any attraction in DFT's layers is left out, unless single atoms gather into islands. A gas with a calculated vapour pressure counts as volatile above 1e-4 Pa, a sharp switch that can itself start or stop the growth. Only this cycle's own layers lend their curves, so another cycle on this face may crowd the same fragment differently. A molecule that may lie on top of the layer takes almost no room, so one that evaporates slowly can pile up past a layer. A metal complex's saddle is raised as its reactants are, and any other by the mean of its two sides. There are no hydrogen bonds between unlike species, so NH3 and H2O are hindered too much. In 5678 of our rev-vdW-DF2 calculations of a fragment or a saddle in a layer of another, made after this rule was chosen, the mean rise was 0.52 eV, and 0.80 eV by this rule, whose mean error was 0.50 eV (77% of the rises' mean size). 40% of those layers were of O, CO, Cl or F, and 75% on pure metals. A full layer can jam, since a step's products need their whole size in it, which can give a false lack of growth. Growth can be very sensitive to those sizes: making one residue 7% smaller cut one cycle's a hundredfold, and giving fragments that differ only in H their own sizes, in place of one, moved some onsets by over 200 K, in several functionals alike. The model also assumes that H crowds only H, that bare metal atoms crowd only each other, that a co-reactant's own O, N, halogen, Si, B, Al or Zn species crowd only each other (but for O beside a halide or oxide precursor), and that all the rest crowd each other. In DFT's layers those groups do crowd each other. The assumption stands in for a real layer's defects and for reactions on top of it, so the groups' amounts can add up to more than a real face holds. One further run has a single group. Where a layer was calculated in two cells, and its lone fragment binds more strongly in the wider one than in the narrower, that gain is left out, as is any smaller repulsion."}, "checks_against_measurements": ["This model missed our pass mark against published processes (70% of each outcome right, and temperatures within 50 K, better than guessing their median and 75% in order). So did an earlier version, whose cases guided its changes. It ran at its own doses, on flat faces, and is fitted to no case, but wasn't built blind to any. Growth counted, self-limited or not, at any temperature that the paper tried, unless one foreign solid stayed favoured. The figures are rev-vdW-DF2's. Its new cases are too few for a pass. Of 6 processes that grew the metal, it grew it in 3, but all of those are just old cases with one more dose. In 6 that grew an oxide or a nitride, it grew no metal, but nothing else either. For 7 precursors, its temperatures of decomposition were a mean 219 K from the published ones (42% of the absolute temperature; +162 K with its sign), or 120 K (23%; +40 K) if their carbon can become graphite, against 85 K for guessing their median. Many of the published ones are only upper bounds, and one is disputed. On the old cases, which are no test of the changes, it grew the metal in 19 of the 24 that did (RPBE in 4, and rev-vdW-DF2 in 2 if every adsorbate crowds every other), and wrongly in 3 of the 11 that didn't. It was off by 78 K (16%; +58 K) in 18 lowest reported temperatures of growth, against 47 K for guessing, and by 267 K (50%; +255 K) in 8 of decomposition, or 126 K (24%; +37 K) with graphite, against 86 K. Temperatures outside 50 to 650 °C count as those ends, and without graphite 9 of the 15 precursors didn't decompose below 650 °C. Most of the processes that grew the metal burn the ligands of Ru, Rh or Ir, and none confirms the model's growth from a chloride, or of a silicide or an aluminide.", "Against the tabulated enthalpies of 26 whole reactions of 12 precursors (halides, carbonyls and RuO₄), for each molecule of precursor, the mean absolute error was 1.57 eV (47% of the mean size) in rev-vdW-DF2, 1.59 (47%) in r²SCAN+rVV10, 1.94 (57%) in optB88-vdW and 1.76 (52%) in RPBE. Every one was too far uphill in every method, so the methods' spread doesn't show this error. VASP repeated three of them in all but RPBE, and was a further 0.05 to 0.36 eV uphill (2% to 13% of the error). In rev-vdW-DF2, 93 differences between them of over 0.3 eV (5.1 on average) were 15% off, and 95% had the right sign. So rev-vdW-DF2 missed our pass mark (0.5 eV and 15%). For 3 that burn two precursors' ligands, the mean absolute error was 5.53 eV (8.9% of the mean size) in rev-vdW-DF2, 4.46 (7.1%) in r²SCAN+rVV10, 5.67 (9.1%) in optB88-vdW and 4.88 (7.8%) in RPBE. So rev-vdW-DF2 missed our pass mark (the same).", "Against 15 barriers of small molecules on Ru, Rh, Ir and NiAl, derived from measurements (three are those of functionals that match molecular beams, one of them RPBE), the mean absolute error was 0.41 eV (46% of the mean size) in rev-vdW-DF2, 0.50 (55%) in r²SCAN+rVV10, 0.35 (39%) in optB88-vdW and 0.16 (18%) in RPBE. On average rev-vdW-DF2 put the 7 from the gas 0.56 eV (77%) too low, the 5 splittings on the surface 0.29 eV (31%) too low and the 3 recombinations 0.28 eV (22%) too high. In rev-vdW-DF2, 29 differences between them of over 0.2 eV (0.87 on average) were 58% off, and 86% had the right sign. So rev-vdW-DF2 missed our pass mark (0.2 eV and 25%, with differences under 50% off and 85% right in sign). RPBE met it. Trends between faces are barely tested. No measured case had a halogen, a precursor or a large ligand, or was on Mo or a silicide.", "Against 9 binding energies of H, O and small molecules on Ru, Rh and Ir, derived from measurements, the mean absolute error was 0.33 eV (29% of the mean size) in rev-vdW-DF2, 0.49 (43%) in r²SCAN+rVV10, 0.33 (29%) in optB88-vdW and 0.29 (25%) in RPBE. In rev-vdW-DF2, all of them were too strong. RPBE's error is mostly that of NH₃ and two alkanes, which it binds too weakly or not at all. In rev-vdW-DF2, 7 differences between them of over 0.2 eV (0.61 on average) were 25% off, and 100% had the right sign. So rev-vdW-DF2 missed our pass mark (0.2 eV and 25%, with differences under 50% off and 85% right in sign). Trends between faces are barely tested. No measured case had a halogen, a precursor or a large ligand, or was on Mo or a compound."], "this_network": {"fragments": 39, "steps": {"with a saddle": 54, "with no saddle on their lowest proposed path": 1, "with an estimated top": 1}, "layers": 11}, "how_steps_are_given": "Each functional's list is the reaction energy and the barrier (electronic, in eV), and log10 of the rate constant per second at 200, 300 and 400 °C. All are for the bare face, and count from reactants that lie apart, so crowding changes them. A rate is the constant times each reactant's coverage, and a landing's is for one site at its dose's pressure. The bonds and the prefactor are rev-vdW-DF2's, and the prefactor goes with the electronic barrier at 300 °C. The lists of fastest steps rank only scissions, chosen transfers and desorption, and not additions or most other reverse steps, which may be faster.", "cycle": {"simulation": "rev-vdW-DF2's at 125 °C", "outcome": "self-limited growth", "its last cycle's balance for each Pt atom, to two figures, without traces but with side reactions, which an endless supply of gas can make huge": "Pt(CH2CHCH2)2(g) + 0.55 Si2H6(g) → PtSi(s) + 0.096 SiH3CH2CHCH2(g) + 1.9 CH3CHCH2(g) + 0.55 H2(g)", "route": "One closed route along that cycle's net flows, for one unit of PtSi. Others run beside it, so its net reaction needn't be the balance.", "net": {"reaction": "Pt(CH2CHCH2)2(g) + 1/2 Si2H6(g) → PtSi(s) + 2 CH3CHCH2(g) + 1/2 H2(g)", "electronic energy, and free energy at 200, 300 and 400 °C with each gas at 1 bar, in eV": {"rev-vdW-DF2": [-3.49, -4.13, -4.28, -4.44], "r²SCAN+rVV10": [-3.65, -4.28, -4.44, -4.59], "optB88-vdW": [-3.39, -4.02, -4.18, -4.33], "RPBE": [-3.06, -3.7, -3.85, -4.0]}, "agreement": "The functionals agree on the sign at 300 °C, where they differ by up to 0.59 eV, or 14% of its mean size.", "by_other_methods": {"about": "Enthalpy at 298 K, partly from measurement. The gases and the solid's free atoms are in each method, in Gaussians, with rev-vdW-DF2's vibrations. The atoms condense by their elements' measured enthalpies of sublimation (CRC Handbook, 2000), and a compound forms from its elements in rev-vdW-DF2. It has no spin–orbit coupling, whose lowering of a heavy atom would put deposition further downhill. No rate or simulation uses it. Against the tabulated enthalpies of 12 reductions of gaseous halides and oxides by H₂, the mean absolute error was 0.46 eV (20% of the mean size) in ωB97M-V, 0.55 (23%) in ωB97M(2) and 0.35 (15%) in CCSD(T). So ωB97M-V missed our pass mark (0.5 eV and 15%). On the 26 reactions by which the slabs' methods were checked, the mean absolute error was 0.72 eV (21% of the mean size) in ωB97M-V, 0.85 (25%) in ωB97M(2) and 0.32 (9.4%) in CCSD(T). On the 3 that burn ligands, the mean absolute error was 1.68 eV (2.7% of the mean size) in ωB97M-V, 1.68 (2.7%) in ωB97M(2) and 0.32 (2.1%) in CCSD(T) (on the 1 that gave a value). No scored case had Rh or Ir.", "enthalpy_at_25_°C_eV": {"CCSD(T)": -3.63, "ωB97M-V": -3.87, "ωB97M(2)": -3.43}}}, "doses": [{"dose": "Pt(CH2CHCH2)2", "sum": "Pt(CH2CHCH2)2(g) + 5/6 Si* + 2 H* → 1/6 Pt6Si5(s) + 2 CH3CHCH2(g)", "steps": [{"step": "Pt(CH2CHCH2)2(g) → Pt(CH2CHCH2)2*", "rev-vdW-DF2": [-3.88, 0.0, 3.7, 3.6, 3.6], "r²SCAN+rVV10": [-4.45, 0.0, 3.7, 3.6, 3.6], "optB88-vdW": [-3.94, 0.0, 3.7, 3.6, 3.6], "RPBE": [-2.41, 0.0, 3.7, 3.6, 3.6]}, {"step": "Pt(CH2CHCH2)2* → Pt(CH2CHCH2)* + CH2CHCH2*", "rev-vdW-DF2": [-0.12, 0.56, 7.4, 8.4, 9.1], "r²SCAN+rVV10": [-0.24, 0.57, 7.3, 8.3, 9.0], "optB88-vdW": [0.02, 0.51, 7.9, 8.8, 9.5], "RPBE": [0.0, 0.4, 9.1, 9.9, 10.4], "bonds_at_the_saddle": "Pt–C 3.05 Å", "log10_prefactor": 13.3}, {"step": "Pt(CH2CHCH2)* → Pt* + CH2CHCH2*", "rev-vdW-DF2": [0.33, 0.5, 7.4, 8.3, 8.9], "r²SCAN+rVV10": [0.31, 0.51, 7.2, 8.1, 8.7], "optB88-vdW": [0.36, 0.52, 7.2, 8.1, 8.7], "RPBE": [0.4, 0.54, 6.9, 7.9, 8.5], "bonds_at_the_saddle": "Pt–C 2.71 Å", "log10_prefactor": 12.6}, {"step": "CH2CHCH2* + H* → CH3CHCH2*", "times": "2", "note": "Its lowest proposed path had no saddle. Any further barrier is the height of a pose on that path over the lowest one.", "rev-vdW-DF2": [0.04, 1.15, 1.0, 3.2, 4.7], "r²SCAN+rVV10": [0.19, 1.4, -1.7, 1.0, 2.8], "optB88-vdW": [-0.03, 1.09, 1.6, 3.6, 5.1], "RPBE": [-0.14, 0.97, 2.9, 4.8, 6.1], "log10_prefactor": 13.2}, {"step": "CH3CHCH2* → CH3CHCH2(g)", "times": "2", "rev-vdW-DF2": [1.72, 1.72, 0.3, 3.3, 5.4], "r²SCAN+rVV10": [2.05, 2.05, -3.2, 0.4, 3.0], "optB88-vdW": [1.71, 1.71, 0.4, 3.5, 5.6], "RPBE": [1.1, 1.1, 7.0, 8.9, 10.2], "log10_prefactor": 18.5}, {"step": "Pt* → Pt(s)", "reaction_energy_eV": {"rev-vdW-DF2": -0.51, "r²SCAN+rVV10": -0.51, "optB88-vdW": -0.49, "RPBE": -0.42}}, {"step": "Pt(s) + Si* → PtSi(s)", "reaction_energy_eV": {"rev-vdW-DF2": -1.54, "r²SCAN+rVV10": -1.6, "optB88-vdW": -1.52, "RPBE": -1.53}}, {"step": "6 PtSi(s) → Pt6Si5(s) + Si*", "times": "1/6", "reaction_energy_eV": {"rev-vdW-DF2": 0.8, "r²SCAN+rVV10": 0.7, "optB88-vdW": 0.73, "RPBE": 0.7}}]}, {"dose": "Si2H6", "sum": "1/6 Pt6Si5(s) + 1/2 Si2H6(g) → PtSi(s) + 1/2 H2(g) + 5/6 Si* + 2 H*", "steps": [{"step": "Si2H6(g) → Si2H6*", "times": "1/2", "rev-vdW-DF2": [-0.35, 0.0, 5.0, 5.0, 4.9], "r²SCAN+rVV10": [-0.37, 0.0, 5.0, 5.0, 4.9], "optB88-vdW": [-0.44, 0.0, 5.0, 5.0, 4.9], "RPBE": [0.22, 0.22, 0.3, 1.0, 1.5]}, {"step": "Si2H6* → SiH3SiH2* + H*", "times": "1/2", "rev-vdW-DF2": [-1.4, 0.25, 9.8, 10.1, 10.4], "r²SCAN+rVV10": [-1.71, 0.18, 10.5, 10.7, 10.9], "optB88-vdW": [-1.34, 0.33, 9.0, 9.5, 9.8], "RPBE": [-1.36, 0.28, 9.5, 9.9, 10.2], "bonds_at_the_saddle": "Si–H 1.71 Å", "log10_prefactor": 12.3}, {"step": "SiH3SiH2* → SiH2* + SiH3*", "times": "1/2", "rev-vdW-DF2": [-0.44, 0.71, 5.1, 6.4, 7.4], "r²SCAN+rVV10": [-0.54, 0.79, 4.4, 5.8, 6.8], "optB88-vdW": [-0.37, 0.82, 4.1, 5.5, 6.6], "RPBE": [-0.27, 0.89, 3.3, 4.9, 6.1], "bonds_at_the_saddle": "Si–Si 2.64 Å", "log10_prefactor": 12.7}, {"step": "SiH3* → SiH2* + H*", "times": "1/2", "rev-vdW-DF2": [-0.28, 0.72, 4.3, 5.6, 6.5], "r²SCAN+rVV10": [-0.41, 0.74, 4.1, 5.4, 6.3], "optB88-vdW": [-0.21, 0.81, 3.4, 4.8, 5.8], "RPBE": [-0.11, 0.95, 1.8, 3.5, 4.7], "bonds_at_the_saddle": "Si–H 1.77 Å", "log10_prefactor": 11.9}, {"step": "SiH2* → SiH* + H*", "rev-vdW-DF2": [-0.39, 0.61, 7.3, 8.3, 9.0], "r²SCAN+rVV10": [-0.42, 0.65, 6.9, 8.0, 8.7], "optB88-vdW": [-0.35, 0.68, 6.6, 7.7, 8.5], "RPBE": [-0.4, 0.62, 7.3, 8.3, 9.0], "bonds_at_the_saddle": "Si–H 1.89 Å", "log10_prefactor": 13.7}, {"step": "SiH* → Si* + H*", "rev-vdW-DF2": [-0.32, 0.44, 9.1, 9.8, 10.3], "r²SCAN+rVV10": [-0.53, 0.49, 8.6, 9.4, 9.9], "optB88-vdW": [-0.29, 0.46, 8.8, 9.6, 10.1], "RPBE": [-0.44, 0.46, 8.8, 9.6, 10.1], "bonds_at_the_saddle": "Si–H 1.93 Å", "log10_prefactor": 13.6}, {"step": "Pt6Si5(s) + Si* → 6 PtSi(s)", "times": "1/6", "reaction_energy_eV": {"rev-vdW-DF2": -0.8, "r²SCAN+rVV10": -0.7, "optB88-vdW": -0.73, "RPBE": -0.7}}, {"step": "2 H* → H2*", "times": "1/2", "rev-vdW-DF2": [1.23, 1.66, -3.5, -0.6, 1.4], "r²SCAN+rVV10": [1.59, 1.9, -6.1, -2.7, -0.3], "optB88-vdW": [1.2, 1.7, -4.0, -1.0, 1.1], "RPBE": [1.2, 1.7, -3.9, -0.9, 1.2], "bonds_at_the_saddle": "H–H 0.98 Å", "log10_prefactor": 14.0}, {"step": "H2* → H2(g)", "times": "1/2", "rev-vdW-DF2": [0.05, 0.05, 11.8, 11.7, 11.6], "r²SCAN+rVV10": [0.05, 0.05, 11.8, 11.8, 11.7], "optB88-vdW": [0.07, 0.07, 11.6, 11.5, 11.5], "RPBE": [-0.01, 0.0, 12.4, 12.3, 12.1], "log10_prefactor": 12.2}]}]}, "competing_reactions": {"fastest_steps_of_each_reactant_and_ligand": {"Pt(CH2CHCH2)2*": [{"step": "Pt(CH2CHCH2)2* → Pt(CH2CHCH2)* + CH2CHCH2*", "values": "as above"}, {"step": "Pt(CH2CHCH2)2* → Pt(CH2CHCH2)(CH2CHCH)* + H*", "rev-vdW-DF2": [-0.28, 0.97, 3.6, 5.2, 6.3], "r²SCAN+rVV10": [-0.48, 1.0, 3.3, 4.9, 6.0], "optB88-vdW": [-0.22, 1.03, 3.0, 4.6, 5.8], "RPBE": [-0.2, 0.95, 3.9, 5.4, 6.4], "bonds_at_the_saddle": "C–H 1.72 Å", "log10_prefactor": 13.7}, {"step": "Pt(CH2CHCH2)2* + H* → Pt(CH2CHCH2)* + CH3CHCH2*", "note": "Its top is the highest of several saddles.", "rev-vdW-DF2": [-0.08, -6.2, -2.9, -0.6], "r²SCAN+rVV10": [-0.05, 2.05, -8.1, -4.5, -1.9], "optB88-vdW": [-0.01, 1.9, -6.5, -3.1, -0.8], "RPBE": [-0.14, 1.94, -6.9, -3.5, -1.0], "bonds_at_the_saddle": "Pt–C 2.31 Å, C–H 1.50 Å", "log10_prefactor": 13.6}, {"step": "Pt(CH2CHCH2)2* → Pt(CH2CHCH2)2(g)", "rev-vdW-DF2": [3.88, 3.88, -22.7, -15.7, -10.8], "r²SCAN+rVV10": [4.45, 4.45, -28.8, -20.7, -15.0], "optB88-vdW": [3.94, 3.94, -23.3, -16.2, -11.2], "RPBE": [2.41, 2.41, -7.1, -2.8, 0.2], "log10_prefactor": 18.4}], "Si2H6*": [{"step": "Si2H6* → Si2H6(g)", "rev-vdW-DF2": [0.35, 0.35, 11.6, 12.1, 12.4], "r²SCAN+rVV10": [0.37, 0.37, 11.4, 11.9, 12.2], "optB88-vdW": [0.44, 0.44, 10.6, 11.3, 11.7], "RPBE": [-0.22, 0.0, 13.0, 13.1, 13.1], "log10_prefactor": 15.2}, {"step": "Si2H6* → SiH3SiH2* + H*", "values": "as above"}, {"step": "Si2H6* → 2 SiH3*", "rev-vdW-DF2": [-1.56, 0.55, 6.4, 7.4, 8.1], "r²SCAN+rVV10": [-1.85, 0.48, 7.1, 8.0, 8.6], "optB88-vdW": [-1.5, 0.64, 5.4, 6.5, 7.4], "RPBE": [-1.53, 0.73, 4.5, 5.8, 6.7], "bonds_at_the_saddle": "Si–Si 2.54 Å", "log10_prefactor": 12.2}], "CH2CHCH2*": [{"step": "CH2CHCH2* → CH2CHCH* + H*", "rev-vdW-DF2": [-0.36, 1.1, 3.0, 4.8, 6.1], "r²SCAN+rVV10": [-0.49, 1.17, 2.3, 4.2, 5.6], "optB88-vdW": [-0.44, 1.1, 3.1, 4.9, 6.1], "RPBE": [-0.53, 1.05, 3.6, 5.3, 6.5], "bonds_at_the_saddle": "C–H 1.41 Å", "log10_prefactor": 14.5}, {"step": "CH2CHCH2* → CH2CH* + CH2*", "rev-vdW-DF2": [0.85, 2.09, -7.3, -3.5, -0.8], "r²SCAN+rVV10": [0.88, 2.06, -6.9, -3.2, -0.5], "optB88-vdW": [0.74, 1.95, -5.8, -2.3, 0.2], "RPBE": [0.71, 1.87, -4.9, -1.5, 0.9], "bonds_at_the_saddle": "C–C 2.19 Å", "log10_prefactor": 14.9}]}, "the_precursor_alone": {"about": "One dose and purge of the precursor on the clean face at 400 °C, in rev-vdW-DF2's simulation.", "gases_given_off_less_taken_up_per_nm2": {"Pt(CH2CHCH2)2(g)": -4.4, "CH3CHCH2(g)": 2.2, "H2(g)": 1.5, "C2H2(g)": 0.0093, "C2H4(g)": 0.0067}, "left_on_each_nm2": {"CH2CHCH*": 5.1, "SiCH2CHCH2*": 1.6, "Pt*": 0.095}, "one_of_its_routes": "PtSi(s) + Pt(CH2CHCH2)2(g) → Pt2Si(s) + CH3CHCH2(g) + CH2CHCH*", "steps": [{"step": "Pt(CH2CHCH2)2(g) → Pt(CH2CHCH2)2*", "values": "as above"}, {"step": "Pt(CH2CHCH2)2* → Pt(CH2CHCH2)* + CH2CHCH2*", "values": "as above"}, {"step": "Pt(CH2CHCH2)* → Pt* + CH2CHCH2*", "values": "as above"}, {"step": "CH2CHCH2* → CH2CHCH* + H*", "values": "as above"}, {"step": "CH2CHCH2* + H* → CH3CHCH2*", "values": "as above"}, {"step": "CH3CHCH2* → CH3CHCH2(g)", "values": "as above"}, {"step": "Pt* → Pt(s)", "values": "as above"}, {"step": "2 PtSi(s) → Pt2Si(s) + Si*", "reaction_energy_eV": {"rev-vdW-DF2": 0.81, "r²SCAN+rVV10": 0.72, "optB88-vdW": 0.77, "RPBE": 0.7}}, {"step": "Pt(s) + Si* → PtSi(s)", "values": "as above"}]}, "by_thermodynamics": {"about": "Each reactant's most favourable overall reaction by itself or with the film, whatever its rate, among the calculated solids and this network's gases, by rev-vdW-DF2's free energy at 300 °C.", "Pt(CH2CHCH2)2": {"reaction": "PtSi(s) + Pt(CH2CHCH2)2(g) → Pt2Si(s) + 7/2 C(s) + 5/2 CH4(g)", "electronic energy, and free energy at 200, 300 and 400 °C with each gas at 1 bar, in eV": {"rev-vdW-DF2": [-4.88, -5.68, -5.83, -5.97], "r²SCAN+rVV10": [-5.2, -5.99, -6.15, -6.29], "optB88-vdW": [-4.94, -5.74, -5.89, -6.04], "RPBE": [-4.13, -4.93, -5.08, -5.23]}, "agreement": "The functionals agree on the sign at 300 °C, where they differ by up to 1.07 eV, or 19% of its mean size."}, "Si2H6": {"reaction": "Si2H6(g) → 2 Si(s) + 3 H2(g)", "electronic energy, and free energy at 200, 300 and 400 °C with each gas at 1 bar, in eV": {"rev-vdW-DF2": [-0.58, -1.56, -1.74, -1.92], "r²SCAN+rVV10": [-0.48, -1.46, -1.64, -1.82], "optB88-vdW": [-0.52, -1.49, -1.67, -1.86], "RPBE": [-0.12, -1.1, -1.28, -1.46]}, "agreement": "The functionals agree on the sign at 300 °C, where they differ by up to 0.46 eV, or 29% of its mean size."}}, "decomposition_in_the_gas": {"method": "Single points in Gaussian bases in our DFT code, on PBE0-D3(BJ) structures, for the single steps that a search with the learned potential OrbMol-v2 found likeliest. Saddles have transition-state theory's rates, and bonds that break without one a ceiling, from rejoining at every collision. The rates are for 10 Pa of the vapour in 100 Pa of N2, and are forward ones alone, so less is lost where the products rejoin. Surfaces, chains and routes of several steps aren't counted, and can be far faster. Against 5 measured rates of silanes' and aluminium alkyls' eliminations at high pressure, the rates were off by a mean factor of 18.1 in ωB97M-V, 19.8 in PBE0-D3(BJ) and 86.0 in r²SCAN-D4. As free-energy barriers, in ωB97M-V, 8 differences between them of over 0.2 eV (0.68 on average) were 29% off, and 100% had the right sign. So ωB97M-V missed our pass mark (tenfold, with differences under 50% off and 85% right in sign). No transition metal's rate was checked, nor the slowing at low pressure. These rates aren't in the simulation.", "Pt(CH2CHCH2)2": {"fastest_at_400_°C": "Pt(CH2CHCH2)2 → PtH(CH2CHCH2) + CH2CCH2", "log10 of a ceiling on the calculated channels' forward rate per second at 200, 300 and 400 °C": {"ωB97M-V": [-9.5, -4.4, -0.8], "PBE0-D3(BJ)": [-10.9, -5.5, -1.8], "r²SCAN-D4": [-9.6, -4.4, -0.8], "ωB97M(2)": [-11.7, -6.2, -2.3], "CCSD(T)": [-9.8, -4.7, -1.0]}}, "Si2H6": {"fastest_at_400_°C": "Si2H6 → SiH4 + SiH2", "doubts": ["Some of these results are doubtful; see the notes after them."], "log10 of the calculated channels' forward rate per second at 200, 300 and 400 °C": {"ωB97M-V": [-7.6, -3.8, -1.2], "PBE0-D3(BJ)": [-9.8, -5.4, -2.5], "r²SCAN-D4": [-9.9, -5.5, -2.6], "ωB97M(2)": [-8.0, -4.1, -1.5], "CCSD(T)": [-8.0, -4.1, -1.5]}, "notes_on_the_results": {"doubts": ["This molecule is one of the check's. At 327 °C and high pressure, ωB97M-V's rate for single molecules is 25 times too fast."]}}}}, "simulated_growth": {"about": "Simulated every 25 °C. Growth is the metal's atoms a nm² in the last cycle, and counts from 0.15. It's unlimited, as in chemical vapour deposition, if it's over 30 or if a dose of the precursor by itself still deposits over a quarter as much after 200 to 1,900 s of it, on the shared steps, which lack any traps or routes that this cycle's add. That deposit may then still be changing, by tenfold or more. What one reactant deposits otherwise is named at about that share, and etching is a net loss of the metal. Such rates assume an endless supply of gas. Self-limited growth needn't be saturated, since the cycle may clear the residues that stop a reactant by itself. A window is where growth is self-limited, the metal's share of the deposit is within 9 at.% of the film's, the precursor doesn't go on depositing with its residues, and no foreign solid is named. One is named only if it's favoured at the end of every dose (in unlimited growth, of the precursor's), among the elements and the incomplete set of compounds, nearly all binary, that were calculated. The face also has to hold over one atom a nm² of each of its foreign elements, even if only in whole ligands, so a solid may be favoured within a window too. Of several, the one that gains most for each of its atoms is named, though another may be more stable. Where the cycles swing, and no solid passes that test in all of them, one that passes it in over half of them is named. All four functionals put every checked deposition from a halide, a carbonyl or RuO4 too far uphill, by about half of its enthalpy's mean size, so a lack of growth, or etching, may be false even where they agree.", "doubt": "At 100 °C in rev-vdW-DF2; 100 °C in optB88-vdW the deposit's ratio of Si to Pt is over an eighth off 1, so some or all of it is another silicide or the metal, though it counts as PtSi. Any metal from the precursor by itself grows at this compound face's rates, though it would soon cover the face, so such growth may be false. The precursor's carbon has no sink in the model's main runs, so any that stays shuts the face, and limits the growth by assumption. A lack of deposition by the precursor alone, or a window's upper end, is therefore no sign that it's stable. In the other limit, if its carbon can also become graphite with no barrier, which may be too easy, the precursor alone first goes on depositing at 450 °C in rev-vdW-DF2. Only bare C atoms and chains become graphite, so any other fragments can jam the face, and delay that by over 100 K. At 150 °C in r²SCAN+rVV10 the cycles don't settle, but swing, and their mean is given. Such swings need the model's uniform layer, and may not be real. Near or below the simulated amounts of Si*, DFT's layers rebuild the face or react, so their saturation is unsure, and a real face may go on reacting. Whether rev-vdW-DF2 has a window rests on which adsorbates are assumed to crowd each other.", "rev-vdW-DF2": {"outcomes": {"50 °C": "no growth of PtSi", "75 °C": "self-limited growth, off the film's composition", "100 to 150 °C": "self-limited growth", "175 to 200 °C": "no growth of PtSi", "225 to 400 °C": "no growth of PtSi, with solid C favoured", "425 °C": "self-limited growth, with solid C favoured", "450 to 650 °C": "unlimited growth, with solid C favoured"}, "°C": [100, 150, 200, 250, 300, 350, 400], "Pt in a cycle": [1.4, 0.34, 0.0064, 0, 0, 0.011, 0.09], "Si in a cycle": [1.2, 0.34, 0.0064, 0, 0, 0.011, 0.09], "Pt from the precursor alone, with no sink for its carbon": [0, 0, 0, 0, 0, 0, 0.0081], "Pt from the precursor alone, if its residues can form solids, and its carbon graphite, with no barrier": [0, 0, 0, 0, 0, 0, 0.012], "still_changing_in_the_last_cycle": "50, 225 to 250 and 300 °C", "earlier_cycles_that_did_grow_where_the_last_doesn't,_if_ten_or_more": {"175 °C": 13}, "C left in broken ligands by its first dose": [19, 20, 21, 22, 20, 20, 20], "at_50_°C_where_the_cycles_give_no_growth": {"left_on_each_nm2": {"H*": 5.1, "CH2CHCH*": 3.2, "SiCH2CHCH2*": 2.4, "Pt(CH2CHCH2)2*": 1.1}, "most_limiting_step": "None was confirmed. Making Pt(CH2CHCH2)* → Pt* + CH2CHCH2* ten times faster both ways raises the growth a few cycles later from 0.00026 to 0.00097, the most of 9 tried that pile up no residue, but that gain fades. Over the last 20 of 200 more cycles the mean growth is 1e-05 with that haste, and 1.2e-05 without. No other step was followed so long."}}, "r²SCAN+rVV10": {"outcomes": {"50 to 125 °C": "no growth of PtSi", "150 °C": "self-limited growth", "175 °C": "no growth of PtSi", "200 °C": "self-limited growth", "225 to 250 °C": "no growth of PtSi", "275 to 425 °C": "no growth of PtSi, with solid C favoured", "450 °C": "self-limited growth, with solid C favoured", "475 to 650 °C": "unlimited growth, with solid C favoured"}, "°C": [100, 150, 200, 250, 300, 350, 400], "Pt in a cycle": [0, 0.32, 0.68, 0, 0, 0, 0.0081], "Si in a cycle": [0, 0.3, 0.67, 0, 0, 0, 0.0081], "Pt from the precursor alone, with no sink for its carbon": [0, 0, 0, 0, 0, 0, 0], "Pt from the precursor alone, if its residues can form solids, and its carbon graphite, with no barrier": [0, 0, 0, 0, 0, 0, 0], "earlier_cycles_that_did_grow_where_the_last_doesn't,_if_ten_or_more": {"175 °C": 19}, "where_the_layer_swings_from_cycle_to_cycle_so_that_the_last_ones'_mean_is_given": "150 °C", "C left in broken ligands by its first dose": [20, 22, 22, 23, 22, 21, 21], "at_125_°C_where_the_cycles_give_no_growth": {"left_on_each_nm2": {"H*": 5.1, "CH2CHCH*": 4.9, "SiHCH2CHCH2*": 2.9, "SiCH2CHCH2*": 0.2}, "most_limiting_step": "CH2CHCH2* + H* → CH3CHCH2*, in the dose and purge of Pt(CH2CHCH2)2. Its barrier on the bare face is 1.40 eV. Made ten times faster both ways, it raises the growth a few cycles later from 0.11 to 0.29, the most of 10 tried that pile up no residue. Over the last 20 of 200 more cycles the mean growth is 0.29 with that haste, and 0.091 without."}}, "optB88-vdW": {"outcomes": {"50 °C": "no growth of PtSi", "75 °C": "self-limited growth, off the film's composition", "100 °C": "self-limited growth", "125 to 150 °C": "self-limited growth; a dose converts or removes nearly all of the main solid within reach, so the amounts may depend on that assumed depth", "175 °C": "self-limited growth", "200 to 225 °C": "no growth of PtSi", "250 to 425 °C": "no growth of PtSi, with solid C favoured", "450 °C": "self-limited growth, with solid C favoured", "475 to 650 °C": "unlimited growth, with solid C favoured"}, "°C": [100, 150, 200, 250, 300, 350, 400], "Pt in a cycle": [2.0, 6.4, 0.0053, 0.018, 0, 0.0056, 0.019], "Si in a cycle": [1.5, 6.4, 0.0053, 0.018, 0, 0.0056, 0.019], "Pt from the precursor alone, with no sink for its carbon": [0, 0, 0, 0, 0, 0, 0], "Pt from the precursor alone, if its residues can form solids, and its carbon graphite, with no barrier": [0, 0, 0, 0, 0, 0, 0], "still_changing_in_the_last_cycle": "50 and 250 to 300 °C", "earlier_cycles_that_did_grow_where_the_last_doesn't,_if_ten_or_more": {"350 °C": 11, "375 °C": 10}, "C left in broken ligands by its first dose": [21, 22, 23, 22, 20, 20, 20], "at_50_°C_where_the_cycles_give_no_growth": {"left_on_each_nm2": {"H*": 5.1, "CH2CHCH*": 3.8, "SiHCH2CHCH2*": 2.9, "Pt(CH2CHCH2)2*": 0.73}, "most_limiting_step": "None was confirmed. Making SiH3* → SiH2* + H* ten times faster both ways raises the growth a few cycles later from 0.02 to 0.03, the most of 9 tried that pile up no residue, but that gain fades. Over the last 20 of 200 more cycles the mean growth is 3.7e-05 with that haste, and 4.2e-05 without. No other step was followed so long."}}, "RPBE": {"outcomes": {"50 to 250 °C": "no growth of PtSi", "275 to 450 °C": "no growth of PtSi, with solid C favoured", "475 to 650 °C": "unlimited growth, with solid C favoured"}, "°C": [100, 150, 200, 250, 300, 350, 400], "Pt in a cycle": [0, 0, 0.041, 0.12, 0.019, 0.017, 0.017], "Si in a cycle": [0, 0, 0.035, 0.14, 0.019, 0.017, 0.017], "Pt from the precursor alone, with no sink for its carbon": [0, 0, 0, 0, 0, 0, 0], "Pt from the precursor alone, if its residues can form solids, and its carbon graphite, with no barrier": [0, 0, 0, 0, 0, 0, 0], "still_changing_in_the_last_cycle": "225 to 375 °C", "earlier_cycles_that_did_grow_where_the_last_doesn't,_if_ten_or_more": {"250 °C": 75, "275 °C": 56, "300 °C": 35, "325 °C": 22, "350 °C": 14, "375 °C": 11}, "C left in broken ligands by its first dose": [22, 23, 21, 19, 15, 15, 15], "at_400_°C_where_the_cycles_give_no_growth": {"left_on_each_nm2": {"Si*": 10, "CH2CHCH*": 5.1}, "most_limiting_step": "Si2H6* → SiH3SiH2* + H*, in the dose and purge of Si2H6. Its barrier on the bare face is 0.28 eV. Made ten times faster both ways, it raises the growth a few cycles later from 0.017 to 0.077, the most of 15 tried that pile up no residue. Over the last 20 of 200 more cycles the mean growth is 0.037 with that haste, and 0.017 without."}}, "rev-vdW-DF2, if every adsorbate crowds every other": {"50 to 300 °C": "no growth of PtSi", "325 to 500 °C": "no growth of PtSi, with solid C favoured", "525 °C": "self-limited growth, with solid C favoured", "550 °C": "self-limited growth", "575 °C": "unlimited growth", "600 to 650 °C": "no growth of PtSi"}}, "one_simulated_cycle": {"about": "Cycle 29 of rev-vdW-DF2's simulation at 125 °C, on each nm². Only the largest amounts are given.", "doses": [{"dose": "Pt(CH2CHCH2)2", "gases_given_off_less_taken_up": {"CH3CHCH2(g)": 1.5, "Pt(CH2CHCH2)2(g)": -0.8, "SiH3CH2CHCH2(g)": 0.073, "H2(g)": 0.011}, "left_after_its_purge": {"H*": 5.1, "CH2CHCH*": 5.0, "SiCH2CHCH2*": 2.5, "SiHCH2CHCH2*": 0.45, "CH2CHCH2*": 0.051}, "change_in_solids": {"PtSi(s)": -1.9, "Pt6Si5(s)": 0.45, "Pt2Si(s)": 0.031}}, {"dose": "Si2H6", "gases_given_off_less_taken_up": {"Si2H6(g)": -0.44, "H2(g)": 0.42, "CH3CHCH2(g)": 0.0059}, "left_after_its_purge": {"H*": 5.1, "CH2CHCH*": 4.8, "SiHCH2CHCH2*": 2.0, "SiCH2CHCH2*": 1.1, "Si*": 0.23}, "change_in_solids": {"PtSi(s)": 2.7, "Pt6Si5(s)": -0.45, "Pt2Si(s)": -0.031}}]}, "simulated_window_up_to_400_°C": {"rev-vdW-DF2": "100 to 150 °C", "r²SCAN+rVV10": "150 and 200 °C", "optB88-vdW": "100 to 175 °C", "RPBE": "none", "agreement": "The functionals disagree on whether there is one.", "rev-vdW-DF2, if every adsorbate crowds every other": "none", "what the precursor's own deposition leaves of each window if its carbon can also become graphite with no barrier": {"rev-vdW-DF2": "100 to 150 °C", "r²SCAN+rVV10": "150 and 200 °C", "optB88-vdW": "100 to 175 °C"}, "self-limited growth, without the window's other conditions": {"rev-vdW-DF2": "75 to 150 °C", "r²SCAN+rVV10": "150 and 200 °C", "optB88-vdW": "75 to 175 °C", "RPBE": "none"}}}